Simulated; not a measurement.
{"formula": "C14H11EuN2O11", "space_group": "P-1", "property": "Mössbauer parameters", "of": {"nucleus": "151Eu"}, "method": {"name": "r²SCAN+rVV10", "program": "dft", "known_error": "In our tests its isomer shifts missed 26 measured ones by 1.3 mm/s on average, of a range of 14."}, "notes": ["The parameters are for atoms at rest. Velocities are for the γ ray of 21.54 keV. The coupling is eQVzz, for the ground level's tabulated quadrupole moment Q of +903 mb (Stone, IAEA, INDC(NDS)-0833, 2021).", "The isomer shift is against EuF₃, from the density at the nucleus by a straight line that is fitted to the measured shifts of 26 sites. It spreads the shifts of Eu(II) about half as widely again as they are measured. For Eu(III) it has held only in oxides and a fluoride. Beside Cl and Br, r²SCAN left that ion partly divalent, and its shift 4 mm/s too low. We haven't compared this nucleus's calculated couplings with measured ones.", "Spin–orbit coupling is left out, which can move the gradients at and beside Eu. In our tests it moved some heavy elements' by next to nothing, and Bi's in Bi₂Se₃ by over half.", "The gradients are those of the magnetic state, whose order, uneven filling of the orbitals or slight distortion can give a site a gradient or an asymmetry that the structure's symmetry forbids.", "The line was fitted to shifts from −13.6 to +0.8 mm/s, so one outside that range may be further off.", "The remaining notes are on the crystal's structure and ground state.", "r²SCAN puts Eu's filled 4f levels too high, which narrows the gap of a compound of divalent Eu or closes it, and its volume can be 5% too small. It also binds trivalent Eu too weakly, by about 0.6 eV for each Eu atom beyond its usual error, in our test against measurement.", "Beside the open 4f shell of trivalent Ce, Eu or Yb, the gap in r²SCAN+rVV10 usually opens at the 4f levels, and was 4 to 8 times too narrow in our tests on five oxides.", "r²SCAN+rVV10 can choose the wrong magnetic order, or give one to a crystal that really has none."], "caution": "The crystal's structure or ground state is in some doubt; see the notes after the results.", "values": {"sites": {"Eu": {"isomer_shift_mm_per_s": 1.0, "quadrupole_coupling_mm_per_s": null}}}, "structure": {"cell": {"a": 8.987, "b": 9.254, "c": 9.188, "alpha": 85.96, "beta": 90.05, "gamma": 85.15}, "sites": [["N", "2i", 0.1243, 0.1658, 0.1656], ["N", "2i", 0.135, 0.8787, 0.724], ["H", "2i", 0.0153, 0.6636, 0.526], ["H", "2i", 0.132, 0.4026, 0.4152], ["H", "2i", 0.3031, 0.245, 0.6788], ["H", "2i", 0.3225, 0.6727, 0.0614], ["H", "2i", 0.3231, 0.5865, 0.3315], ["H", "2i", 0.3142, 0.5068, 0.5381], ["H", "2i", 0.4016, 0.3865, 0.4449], ["H", "2i", 0.4185, 0.6471, 0.9263], ["H", "2i", 0.4368, 0.024, 0.5828], ["H", "2i", 0.461, 0.883, 0.1829], ["H", "2i", 0.4926, 0.1433, 0.1002], ["Eu", "2i", 0.0903, 0.6283, 0.8489], ["C", "2i", 0.0535, 0.2663, 0.8261], ["C", "2i", 0.0532, 0.9991, 0.7588], ["C", "2i", 0.1044, 0.0275, 0.2071], ["C", "2i", 0.1172, 0.1332, 0.7549], ["C", "2i", 0.2227, 0.7788, 0.3028], ["C", "2i", 0.2282, 0.9236, 0.2226], ["C", "2i", 0.2557, 0.141, 0.6884], ["C", "2i", 0.26, 0.2062, 0.1332], ["C", "2i", 0.2715, 0.3666, 0.0988], ["C", "2i", 0.2699, 0.8868, 0.6656], ["C", "2i", 0.3309, 0.0184, 0.6372], ["C", "2i", 0.3517, 0.7449, 0.6298], ["C", "2i", 0.3669, 0.9642, 0.1768], ["C", "2i", 0.3848, 0.1074, 0.1315], ["O", "2i", 0.0363, 0.3695, 0.3866], ["O", "2i", 0.0429, 0.7493, 0.0766], ["O", "2i", 0.1081, 0.3833, 0.7859], ["O", "2i", 0.1365, 0.7595, 0.4035], ["O", "2i", 0.1473, 0.4444, 0.0741], ["O", "2i", 0.2937, 0.6294, 0.6757], ["O", "2i", 0.3143, 0.4605, 0.4446], ["O", "2i", 0.3246, 0.6796, 0.2625], ["O", "2i", 0.3235, 0.6961, 0.9565], ["O", "2i", 0.3955, 0.4141, 0.0976], ["O", "2i", 0.4682, 0.7505, 0.5571]], "relaxed_in": "r²SCAN+rVV10", "starting_structure": "a measured one from the Crystallography Open Database"}, "ground_state": {"method": "r²SCAN+rVV10", "program": "dft", "energy_above_hull_meV_per_atom": 160, "magnetic_order": "ferromagnetic", "kind_of_order_is_decided_in_this_method": false}, "notes_on_the_results": {"notes": ["At Eu the calculation gives a quadrupole coupling eQVzz of −7.15 mm/s, from Vzz = −5.69 at 48° to its shortest bond (to O) and η = 0.85, with Vzz in 10²¹ V/m².", "No quadrupole coupling is given as a value, since the f shell isn't half full, and this calculation can't be relied on for which of its orbitals are filled.", "No hyperfine field is given, since in our tests at Eu and Gd its contact part was 3 to 8 times the whole measured field.", "The remaining notes are on the crystal's structure and ground state.", "The crystal's relaxation moved far from the starting structure.", "Its volume ends 6% smaller than in the measured structure from which it began. The calculation leaves out thermal and zero-point expansion.", "Its Eu has a moment of about 6 μB, which marks it as trivalent, or nearly so. The real trivalent ion has no moment in its ground state, since its orbital moment, which is left out here, cancels its spin. r²SCAN+rVV10 also puts its one empty majority-spin 4f level at or just above the Fermi level, which closes any real gap or makes it far too narrow.", "The magnetic order is undecided, since the lowest states are too close to rank with confidence."]}, "run_times": {"this_property": ["r²SCAN+rVV10 single point with electric field gradients (78 atoms, 64 k-points, spin-polarised): 8.3 min on 16 vCPUs (AMD EPYC)."]}}